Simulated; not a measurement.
{"formula": "BaPdO3", "space_group": "C2/m", "property": "band gap under pressure", "method": {"name": "r²SCAN, from cells of slightly less and more volume with the shape and atoms relaxed, at 0 K", "program": "dft", "known_error": "In our tests of r²SCAN on nine mostly stiff crystals without moments, the gap's dE/d ln V was on average 1.0 eV from the measured one and its dE/dP 7 meV per GPa, though a soft crystal's error per GPa can be many times that."}, "notes": ["The remaining notes are on the crystal's structure and ground state.", "In our tests on compounds of Rh, Ir, Pd, Pt or Au with oxygen or a halogen, the gap in r²SCAN was typically 30 to 50% narrower than HSE06's, which may itself be too wide."], "caution": "Some of these results are doubtful; see the notes after them.", "structure": {"cell": {"a": 10.012, "b": 5.702, "c": 5.316, "beta": 100.14}, "sites": [["Ba", "4i", 0.3321, 0, 0.2619], ["Pd", "2a", 0, 0, 0], ["Pd", "2c", 0, 0, 0.5], ["O", "4i", 0.1537, 0, 0.8029], ["O", "8j", 0.0774, 0.2297, 0.2778]], "relaxed_in": "r²SCAN", "starting_structure": "a calculated one from the Open Quantum Materials Database"}, "values": {"gap_slope_with_pressure_meV_per_GPa": -0.9, "gap_slope_with_log_volume_eV": 0.07, "least_direct_gap_slope_with_log_volume_eV": -0.86, "hydrostatic_bulk_modulus_GPa": 78.4}, "ground_state": {"method": "r²SCAN", "program": "dft", "energy_above_hull_meV_per_atom": 16, "band_gap_eV": 1.83, "magnetic_order": "none"}, "notes_on_the_results": {"notes": ["With 2% less and more volume (steps of 0.02 in ln V), and the shape and atoms relaxed, the pressure changes by +1.66 and −1.48 GPa, which is a bulk modulus of 78.4 GPa. Each 1% of volume changes a by 0.48%, b by 0.36% and c by 0.25%, and the angles too.", "The r²SCAN gap changes by −3 meV when squeezed and by 0 meV when stretched, so dE/d ln V is 0.07 eV and dE/dP is −0.9 meV per GPa. The two sides differ, so that slope is rough.", "The least direct gap changes by +16 meV when squeezed and by −18 meV when stretched, so its dE/d ln V is −0.86 eV and its dE/dP is 11.0 meV per GPa.", "A slope of under 1 eV in the volume is within the method's error, so even its sign is unsure.", "The remaining notes are on the crystal's structure and ground state.", "The crystal lies 16 meV per atom above another structure of this formula, one built by analogy with a form of BaMnO₃, in space group P6_3cm."]}, "run_times": {"this_property": ["r²SCAN relaxation in a fixed cell, 9 runs (10 atoms, 300 k-points): from 8 s to 15 s (both of those: 3 steps) on 16 vCPUs (AMD EPYC), summing to 1.8 min.", "r²SCAN single point with band energies, 3 runs (10 atoms, 72 k-points, bands at 79 k-points): 18 to 19 s each on 4 vCPUs (AMD EPYC), summing to 55 s.", "Together these used 32 vCPU-minutes."]}}